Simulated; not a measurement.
{"film": "amorphous In–Ga–Zn oxide (In:Ga:Zn = 2:1:2)", "defect": "an oxygen vacancy", "method": "Plane-wave PAW DFT in VASP 6.6.1, with the potentials In_d, Ga_d_GW, Zn, O and H, at 450 eV, in a periodic amorphous cell of about 72 metal atoms, made self-consistent at the one k-point (¼, ¼, ¼). Each run begins with a rough one in PBEsol, which in a charged cell gives a BRMIX warning, as it starts from neutral atoms. Every run is a single point at a structure that r²SCAN relaxed in our DFT code, in a cell that a learned potential had quenched. A defect's structure is a minimum from a search about one site. It needn't be the lowest there, nor its charge the stable one. The cell has one defect for about 100 O, and a uniform background cancels any charge. Its O are matched to the perfect film's by the least movement, which also names any vacant site, and a distance from the defect is from the nearest of that site and its H. The O K edge is the absorption of X-rays by one O's 1s electron, in the dipole approximation, as the mean of three polarisations. The cell is made self-consistent, without spin, with a whole 1s electron or half of one taken from that O and from the cell, in the meta-GGA r²SCAN or LAK. With that density held, the empty levels are found at four special k-points. A line's energy is its level, plus the cost in total energy of the whole hole in the same functional, plus one constant for each method, which puts crystalline ZnO's highest peak at 537.6 eV, the median of seven published spectra, which span 1.1 eV. Lines are Gaussians, 1 eV wide at half height, and there are no vibrations or excitations of a second electron. Everything is for 528 to 548 eV. The edge is where the cross-section first reaches 0.25 Mb, the mean energy is weighted by it, and a peak is a maximum that stands out by 3% of the highest. An initial-state shift is the depth of r²SCAN's 1s level with no hole, less the mean in the perfect cell. For that, the levels of the half of the atoms that lie furthest from the defect are aligned with the perfect cell's. The O is the hydroxyl's, or at a vacancy the one within 4 Å whose level the vacancy changes most, up or down. It's compared with the O at the same site of the perfect film. A film's spectrum would be the mean over all its O. The initial-state shifts aren't corrected for the charged defect's periodic images or background. In, Ga and Zn count as bonded to O within 2.65, 2.35 and 2.5 Å, and to H within 2.45, 2.2 and 2.25, and H to O within 1.3.", "film's_making": "The film is modelled by 7 cubic, periodic and stoichiometric cells of 161 atoms, with no surface and no hydrogen of their own. A learned potential cooled each from a melt, at 10 K/ps from 1,900 to 700 K, at no pressure. 1 more of this film's cells was dropped for beginning to crystallise. r²SCAN relaxed the cells to zero pressure, though a cube keeps a shear stress of about 1 GPa, and aged them: it put a vacancy (neutral, and +2) or a proton at each O, or a hydride beside each metal atom, relaxed, undid that and relaxed again, and kept any form that was over 0.04 eV lower with no O–O or metal–metal bond. A wider search can still find lower ones. A sputtered or ALD film isn't made so, and its structure may differ.", "known_errors": "At three sites in r²SCAN with a whole hole, a 3×3×3 mesh in place of the four k-points changed the cross-section by 1% on average, and moved the edge and peaks by at most 0.1 eV, though a faint peak can come or go. No larger cell was tried, and no second code has repeated a spectrum.", "lab_check": "Six measured peaks of crystalline β-Ga₂O₃, In₂O₃ and Mg(OH)₂ were compared with our nearest ones. On the scale that we had fixed beforehand, from the highest peaks of ZnO and MgO, r²SCAN's with a whole hole were 1.0 eV off on average, or 30% of the peaks' spacing, which misses our bar of 15%. That matched different peaks of MgO, so after seeing the spectra we set the scale here on ZnO alone. On it the miss is 0.5 eV (15%) with a whole hole in either functional, which is no fresh test. Half a hole does as well on the oxides, but gives no separate first peak in the hydroxide. The heights weren't checked, and we found no measured spectrum of a film like these or of a defect.", "series": "O K edges: oxygen vacancies in amorphous In–Ga–Zn oxide (In:Ga:Zn = 2:1:2)", "cell": {"name": "cell 3, site 116", "atoms_with_no_defect": "In28 Ga14 Zn28 O91", "side_Å": 12.62, "film's_density_g/cm³": 6.03}, "charge": "+2", "metals_about_the_vacant_site_in_the_perfect_film": "In2Zn", "atoms_within_4_Å_of_the_defect_or_described_below,_by_their_numbers_in_this_cell,_xyz_in_Å": "the vacant site: 0.00 0.00 0.00; O 86: 0.74 -0.99 1.38; In 23: 1.63 -1.55 -0.67; In 24: 0.81 0.92 2.06; O 101: -2.45 -0.98 0.66; Zn 49: -0.11 2.75 -0.43; O 93: 0.41 -1.24 -2.50; In 21: -0.98 -2.25 1.40; O 141: 0.73 1.82 -2.05; O 140: 1.47 2.39 0.75; O 137: -1.29 2.43 1.06; O 113: 0.14 -3.03 -0.27; In 4: -2.70 -0.53 -1.34; O 157: 3.03 0.00 -0.59; Zn 54: 2.35 1.74 -1.03; Ga 37: 0.04 0.46 -3.10; O 135: -1.77 0.53 -2.87; Zn 46: -0.78 -2.92 -2.03; O 142: -3.27 1.61 -0.87; In 10: 2.57 -1.63 2.52; O 136: 2.62 0.42 2.92", "O": "atom 86", "is": "the most changed O within 4 Å", "neighbours_(and_how_many_O_each_metal_has)": "In at 2.03 Å (4 O), In at 2.12 Å (5 O), In at 2.25 Å (5 O), In at 2.30 Å (6 O)", "from_the_defect_Å": 1.85, "in_the_perfect_film": "In at 2.07 Å (5 O), In at 2.13 Å (5 O), In at 2.15 Å (5 O), Zn at 2.20 Å (4 O)", "moved_from_there_Å": 1.25, "initial-state_shift_in_r²SCAN_eV": 0.85, "of_which_the_change_from_the_perfect_film_eV": 0.7, "absorption_in_the_perfect_film": {"cross-section_in_Mb_at_every_0.5_eV_from_528_eV": {"r²SCAN, whole hole": "0.00 0.00 0.00 0.00 0.01 0.03 0.08 0.21 0.49 0.89 1.19 1.16 0.96 0.71 0.50 0.43 0.42 0.46 0.52 0.60 0.66 0.68 0.66 0.57 0.52 0.55 0.61 0.65 0.64 0.54 0.43 0.34 0.29 0.30 0.30 0.32 0.35 0.37 0.36 0.34 0.35", "r²SCAN, half a hole": "0.00 0.00 0.00 0.00 0.02 0.06 0.14 0.27 0.52 0.89 1.24 1.30 1.10 0.82 0.64 0.54 0.53 0.56 0.63 0.70 0.73 0.79 0.75 0.66 0.65 0.69 0.75 0.82 0.80 0.68 0.51 0.39 0.35 0.34 0.36 0.39 0.40 0.40 0.39 0.39 0.40", "LAK, whole hole": "0.00 0.00 0.00 0.00 0.01 0.03 0.09 0.22 0.50 0.89 1.17 1.13 0.93 0.69 0.49 0.41 0.39 0.44 0.49 0.58 0.63 0.64 0.62 0.55 0.50 0.52 0.59 0.62 0.62 0.53 0.42 0.34 0.29 0.29 0.30 0.31 0.35 0.36 0.35 0.33 0.34"}, "peaks_in_eV_(and_Mb)": {"r²SCAN, whole hole": "533.2 (1.22), 538.6 (0.68), 541.6 (0.65)", "r²SCAN, half a hole": "533.3 (1.32), 538.6 (0.80), 541.7 (0.83)", "LAK, whole hole": "533.2 (1.19), 538.6 (0.64), 541.7 (0.63)"}, "edge_eV": {"r²SCAN, whole hole": 531.59, "r²SCAN, half a hole": 531.44, "LAK, whole hole": 531.56}, "mean_energy_eV": {"r²SCAN, whole hole": 538.4, "r²SCAN, half a hole": 538.47, "LAK, whole hole": 538.39}}, "absorption_with_the_defect": {"cross-section_in_Mb_at_every_0.5_eV_from_528_eV": {"r²SCAN, whole hole": "0.00 0.00 0.00 0.00 0.00 0.01 0.05 0.15 0.40 0.90 1.31 1.24 0.95 0.75 0.64 0.57 0.57 0.53 0.46 0.45 0.48 0.49 0.54 0.54 0.50 0.45 0.46 0.54 0.58 0.53 0.46 0.44 0.42 0.42 0.41 0.37 0.34 0.36 0.37 0.36 0.38", "r²SCAN, half a hole": "0.00 0.00 0.00 0.00 0.00 0.02 0.07 0.20 0.47 0.91 1.28 1.29 1.16 1.02 0.84 0.76 0.68 0.57 0.54 0.54 0.55 0.64 0.69 0.65 0.57 0.54 0.59 0.64 0.64 0.59 0.55 0.52 0.52 0.53 0.46 0.39 0.40 0.40 0.39 0.41 0.46", "LAK, whole hole": "0.00 0.00 0.00 0.00 0.00 0.02 0.08 0.18 0.46 0.97 1.29 1.17 0.89 0.71 0.60 0.54 0.55 0.52 0.45 0.43 0.46 0.46 0.49 0.50 0.47 0.43 0.43 0.51 0.56 0.53 0.47 0.44 0.43 0.42 0.41 0.37 0.35 0.36 0.36 0.35 0.37"}, "peaks_in_eV_(and_Mb)": {"r²SCAN, whole hole": "533.1 (1.33), 539.2 (0.55), 542.0 (0.58)", "r²SCAN, half a hole": "533.2 (1.33), 538.9 (0.69), 541.7 (0.65)", "LAK, whole hole": "533.1 (1.30), 539.3 (0.50), 542.0 (0.56)"}, "edge_eV": {"r²SCAN, whole hole": 531.77, "r²SCAN, half a hole": 531.62, "LAK, whole hole": 531.68}, "mean_energy_eV": {"r²SCAN, whole hole": 538.46, "r²SCAN, half a hole": 538.51, "LAK, whole hole": 538.44}}, "change_from_the_perfect_film_eV": {"edge": {"r²SCAN, whole hole": 0.18, "r²SCAN, half a hole": 0.18, "LAK, whole hole": 0.12}, "mean energy": {"r²SCAN, whole hole": 0.06, "r²SCAN, half a hole": 0.04, "LAK, whole hole": 0.05}}, "run_times": ["r²SCAN ground state, with core levels and field gradients, in VASP, 2 runs (160 to 161 atoms): 564 to 779 s each on 16 vCPUs (AMD EPYC).", "r²SCAN single point with a core hole, and its absorption at that density, in VASP, 2 runs (160 to 161 atoms): 2,013 to 2,695 s each on 16 vCPUs (AMD EPYC, Intel Xeon).", "r²SCAN single point with half a core hole, and its absorption at that density, in VASP, 2 runs (160 to 161 atoms): 2,312 to 2,830 s each on 16 vCPUs (AMD EPYC, Intel Xeon).", "LAK single point with a core hole, and its absorption at that density, in VASP, 2 runs (160 to 161 atoms): 1,923 to 2,370 s each on 16 vCPUs (AMD EPYC).", "LAK ground state, with core levels and field gradients, in VASP, 2 runs (160 to 161 atoms): 985 to 993 s each on 16 vCPUs (AMD EPYC)."]}